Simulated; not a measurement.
{"formula": "BiBr", "space_group": "C2/m", "property": "infrared spectrum", "method": {"name": "r²SCAN+rVV10, from the harmonic vibrations at Γ and the Born charges, with the response to a field in r²SCAN", "program": "dft", "known_error": "In our tests of r²SCAN on 200 measured infrared and Raman lines of 41 crystals, half of the frequencies were within 1.6% and nine in ten within 7%, soft ones worst, but no intensity was compared with a measurement."}, "notes": ["By symmetry, the optical modes are 16Ag + 8Bg, seen in Raman spectra alone; and 7Au + 14Bu, seen in infrared spectra alone.", "Only a few kinds of bond are examined in naming a mode's motion, so it may also stretch others.", "The lines are at their harmonic, transverse frequencies. Stability away from Γ wasn't calculated. Intensities are areas, averaged over directions and for a mole of the formula as it's written. A relative one has the largest as 100, and is null where symmetry forbids the line. Brackets give the direction of the field that is absorbed. Only the main shares of the kinetic energy are given.", "The remaining notes are on the crystal's structure and ground state.", "Without spin–orbit coupling, the gap in r²SCAN+rVV10 of a compound of Pb, Bi or Po can be far wider than the real one, as it is in PbTe and Bi₂Te₃.", "With spin–orbit coupling a gap in r²SCAN+rVV10 is usually too narrow, so it needn't be nearer the real one than the gap without."], "caution": "Some of these results are doubtful; see the notes after them.", "values": {"infrared_active_lines": 21, "strongest_line_cm-1": 66, "its_intensity_km_per_mol": 93.8, "total_intensity_km_per_mol": 249, "highest_polar_longitudinal_frequency_cm-1": 157, "lines": [{"frequency_cm-1": 9, "symmetry": "Au (∥ b)", "relative_intensity": 0, "raman_active": false, "kinetic_energy": "Bi 75%, Br 25%"}, {"frequency_cm-1": 14, "symmetry": "Bu (⊥ b)", "relative_intensity": 0, "raman_active": false, "kinetic_energy": "Bi 77%, Br 23%"}, {"frequency_cm-1": 18, "symmetry": "Ag", "relative_intensity": null, "raman_active": true, "kinetic_energy": "Bi 54%, Br 46%"}, {"frequency_cm-1": 26, "symmetry": "Bu (⊥ b)", "relative_intensity": 0, "raman_active": false, "kinetic_energy": "Bi 71%, Br 29%"}, {"frequency_cm-1": 26, "symmetry": "Bg", "relative_intensity": null, "raman_active": true, "kinetic_energy": "Bi 62%, Br 38%"}, {"frequency_cm-1": 29, "symmetry": "Ag", "relative_intensity": null, "raman_active": true, "kinetic_energy": "Bi 61%, Br 39%"}, {"frequency_cm-1": 29, "symmetry": "Bg", "relative_intensity": null, "raman_active": true, "kinetic_energy": "Bi 66%, Br 34%"}, {"frequency_cm-1": 36, "symmetry": "Bu (⊥ b)", "relative_intensity": 0, "raman_active": false, "kinetic_energy": "Bi 72%, Br 28%"}, {"frequency_cm-1": 40, "symmetry": "Au (∥ b)", "relative_intensity": 0, "raman_active": false, "kinetic_energy": "Bi 87%"}, {"frequency_cm-1": 41, "symmetry": "Au (∥ b)", "relative_intensity": 0, "raman_active": false, "kinetic_energy": "Bi 91%"}, {"frequency_cm-1": 43, "symmetry": "Bu (⊥ b)", "relative_intensity": 0, "raman_active": false, "kinetic_energy": "Bi 71%, Br 29%"}, {"frequency_cm-1": 44, "symmetry": "Ag", "relative_intensity": null, "raman_active": true, "kinetic_energy": "Br 64%, Bi 36%"}, {"frequency_cm-1": 46, "symmetry": "Ag", "relative_intensity": null, "raman_active": true, "kinetic_energy": "Br 51%, Bi 49%"}, {"frequency_cm-1": 53, "symmetry": "Bu (⊥ b)", "relative_intensity": 0, "raman_active": false, "kinetic_energy": "Br 71%, Bi 29%"}, {"frequency_cm-1": 56, "symmetry": "Bu (⊥ b)", "relative_intensity": 3, "raman_active": false, "kinetic_energy": "Br 79%, Bi 21%"}, {"frequency_cm-1": 57, "symmetry": "Ag", "relative_intensity": null, "raman_active": true, "kinetic_energy": "Bi 63%, Br 37%"}, {"frequency_cm-1": 60, "symmetry": "Ag", "relative_intensity": null, "raman_active": true, "kinetic_energy": "Br 58%, Bi 42%"}, {"frequency_cm-1": 66, "symmetry": "Au (∥ b)", "relative_intensity": 100, "raman_active": false, "kinetic_energy": "Br 64%, Bi 36%", "motion": "stretches Bi–Br"}, {"frequency_cm-1": 66, "symmetry": "Bg", "relative_intensity": null, "raman_active": true, "kinetic_energy": "Br 65%, Bi 35%", "motion": "stretches Bi–Br"}, {"frequency_cm-1": 69, "symmetry": "Au (∥ b)", "relative_intensity": 84, "raman_active": false, "kinetic_energy": "Br 61%, Bi 39%", "motion": "stretches Bi–Br"}, {"frequency_cm-1": 69, "symmetry": "Bg", "relative_intensity": null, "raman_active": true, "kinetic_energy": "Br 63%, Bi 37%", "motion": "stretches Bi–Br"}, {"frequency_cm-1": 75, "symmetry": "Bu (⊥ b)", "relative_intensity": 9, "raman_active": false, "kinetic_energy": "Br 83%, Bi 17%"}, {"frequency_cm-1": 77, "symmetry": "Ag", "relative_intensity": null, "raman_active": true, "kinetic_energy": "Br 88%"}, {"frequency_cm-1": 80, "symmetry": "Ag", "relative_intensity": null, "raman_active": true, "kinetic_energy": "Br 93%"}, {"frequency_cm-1": 82, "symmetry": "Bu (⊥ b)", "relative_intensity": 0, "raman_active": false, "kinetic_energy": "Br 87%"}, {"frequency_cm-1": 115, "symmetry": "Bu (⊥ b)", "relative_intensity": 3, "raman_active": false, "kinetic_energy": "Bi 96%", "motion": "stretches Bi–Bi"}, {"frequency_cm-1": 115, "symmetry": "Bg", "relative_intensity": null, "raman_active": true, "kinetic_energy": "Bi 96%", "motion": "stretches Bi–Bi"}, {"frequency_cm-1": 116, "symmetry": "Bu (⊥ b)", "relative_intensity": 2, "raman_active": false, "kinetic_energy": "Bi 98%", "motion": "stretches Bi–Bi"}, {"frequency_cm-1": 116, "symmetry": "Bg", "relative_intensity": null, "raman_active": true, "kinetic_energy": "Bi 88%", "motion": "stretches Bi–Bi"}, {"frequency_cm-1": 120, "symmetry": "Ag", "relative_intensity": null, "raman_active": true, "kinetic_energy": "Bi 84%, Br 16%", "motion": "stretches Bi–Bi"}, {"frequency_cm-1": 121, "symmetry": "Au (∥ b)", "relative_intensity": 2, "raman_active": false, "kinetic_energy": "Br 100%", "motion": "stretches Bi–Br"}, {"frequency_cm-1": 122, "symmetry": "Ag", "relative_intensity": null, "raman_active": true, "kinetic_energy": "Bi 89%", "motion": "stretches Bi–Bi"}, {"frequency_cm-1": 123, "symmetry": "Bg", "relative_intensity": null, "raman_active": true, "kinetic_energy": "Br 88%", "motion": "stretches Bi–Br"}, {"frequency_cm-1": 125, "symmetry": "Au (∥ b)", "relative_intensity": 1, "raman_active": false, "kinetic_energy": "Br 100%", "motion": "stretches Bi–Br"}, {"frequency_cm-1": 126, "symmetry": "Bg", "relative_intensity": null, "raman_active": true, "kinetic_energy": "Br 96%", "motion": "stretches Bi–Br"}, {"frequency_cm-1": 136, "symmetry": "Ag", "relative_intensity": null, "raman_active": true, "kinetic_energy": "Bi 90%", "motion": "stretches Bi–Bi"}, {"frequency_cm-1": 136, "symmetry": "Ag", "relative_intensity": null, "raman_active": true, "kinetic_energy": "Bi 79%, Br 21%", "motion": "stretches Bi–Bi"}, {"frequency_cm-1": 137, "symmetry": "Bu (⊥ b)", "relative_intensity": 35, "raman_active": false, "kinetic_energy": "Br 67%, Bi 33%", "motion": "stretches Bi–Br"}, {"frequency_cm-1": 140, "symmetry": "Ag", "relative_intensity": null, "raman_active": true, "kinetic_energy": "Br 70%, Bi 30%", "motion": "stretches Bi–Br"}, {"frequency_cm-1": 141, "symmetry": "Bu (⊥ b)", "relative_intensity": 7, "raman_active": false, "kinetic_energy": "Br 76%, Bi 24%", "motion": "stretches Bi–Br"}, {"frequency_cm-1": 143, "symmetry": "Bu (⊥ b)", "relative_intensity": 13, "raman_active": false, "kinetic_energy": "Br 77%, Bi 23%", "motion": "stretches Bi–Br"}, {"frequency_cm-1": 144, "symmetry": "Bu (⊥ b)", "relative_intensity": 4, "raman_active": false, "kinetic_energy": "Br 89%", "motion": "stretches Bi–Br"}, {"frequency_cm-1": 144, "symmetry": "Ag", "relative_intensity": null, "raman_active": true, "kinetic_energy": "Br 64%, Bi 36%", "motion": "stretches Bi–Br"}, {"frequency_cm-1": 144, "symmetry": "Ag", "relative_intensity": null, "raman_active": true, "kinetic_energy": "Br 79%, Bi 21%", "motion": "stretches Bi–Br"}, {"frequency_cm-1": 149, "symmetry": "Ag", "relative_intensity": null, "raman_active": true, "kinetic_energy": "Br 54%, Bi 46%", "motion": "stretches Bi–Br"}]}, "structure": {"cell": {"a": 13.512, "b": 4.234, "c": 20.27, "beta": 107.04}, "sites": [["Bi", "4i", 0.0757, 0, 0.3469], ["Bi", "4i", 0.17, 0, 0.9972], ["Bi", "4i", 0.1725, 0, 0.5031], ["Bi", "4i", 0.2074, 0, 0.1528], ["Br", "4i", 0.1364, 0, 0.8145], ["Br", "4i", 0.2972, 0, 0.6858], ["Br", "4i", 0.4443, 0, 0.3736], ["Br", "4i", 0.4486, 0, 0.8817]], "relaxed_in": "r²SCAN+rVV10", "starting_structure": "a measured one from the Crystallography Open Database"}, "ground_state": {"method": "r²SCAN+rVV10", "program": "dft", "energy_above_hull_meV_per_atom": 13, "magnetic_order": "none"}, "notes_on_the_results": {"notes": ["The second strongest line, at 69 cm⁻¹, is 84% as strong as the strongest, so a small error could make them change places.", "The Born charges, as means over directions and each element's atoms, are 1.82 for Bi and −1.82 for Br. A line's dipole needn't follow from the mean Born charges, since their principal values run from 0.21 to 5.43 for Bi and from −3.20 to −0.50 for Br.", "The lowest vibration at Γ, at 9 cm⁻¹, is too near zero to tell whether the crystal would distort.", "Spin–orbit coupling closes the gap in r²SCAN+rVV10, so these values, which leave it out, may be far off."]}, "run_times": {"this_property": ["r²SCAN+rVV10 finite-difference Γ-point phonons with their ground state (16 atoms, 90 k-points): 11 min on 16 vCPUs (Intel Xeon).", "r²SCAN DFPT permittivity and Born charges with their ground state (16 atoms, 90 k-points, 375-point k-mesh for the density and further k-points of its own for the field's response): 12 min on 16 vCPUs (AMD EPYC).", "Together these used 6.2 vCPU-hours."]}}